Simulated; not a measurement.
{"formula": "RbAgCeCl6", "space_group": "P-31c", "property": "Bader charges", "method": {"name": "r²SCAN+rVV10, with Bader's analysis of the density", "program": "our DFT code", "known_error": "In our tests on over 100 crystals, our DFT code's and VASP's mean charges of an element differed by 0.01 e in the median, and by about 0.3 e at most, in perchlorates, where our DFT code's match a calculation with all the electrons."}, "notes": ["A Bader charge is not an oxidation state: in a salt it's usually smaller, and in an alloy it also counts how the atoms share the space.", "Our own script averages the atoms' charges, and gives any maximum of the density on a bond between two like atoms of a non-metal or metalloid to those atoms.", "The remaining notes are on the crystal's structure and ground state.", "r²SCAN+rVV10 puts Cu's and Ag's filled d levels too high, so such a compound's gap is typically 1 to 2 eV too narrow, and can close."], "structure": {"cell": {"a": 6.794, "c": 14.676}, "sites": [["Rb", "2b", 0, 0, 0], ["Ag", "2c", "1/3", "2/3", 0.25], ["Ce", "2d", "2/3", "1/3", 0.25], ["Cl", "12i", 0.0091, 0.3637, 0.6442]], "relaxed_in": "r²SCAN+rVV10", "starting_structure": "a calculated one from the Alexandria database"}, "values": {"mean_charges_e": {"Rb": 0.89, "Ag": 0.66, "Ce": 2.22, "Cl": -0.63}, "mean_basin_volumes_Å3": {"Rb": 28.6, "Ag": 18.9, "Ce": 17.7, "Cl": 33.7}}, "ground_state": {"method": "r²SCAN+rVV10", "program": "our DFT code", "energy_above_hull_meV_per_atom": 46, "magnetic_order": "none"}, "notes_on_the_results": {"notes": ["The basins leave out 9% of the cell, where the density is under 0.001 electrons per bohr³."]}, "run_times": {"this_property": ["Our DFT code, r²SCAN+rVV10 single point with Bader charges (18 atoms, 75 k-points): 26 s on 16 vCPUs (Intel Xeon)."]}}